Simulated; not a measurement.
{"formula": "Co2Ni9Pd", "space_group": "P4/mmm", "property": "Bader charges", "method": {"name": "r²SCAN, with Bader's analysis of the density", "program": "our DFT code", "known_error": "In our tests on over 100 crystals, our DFT code's and VASP's mean charges of an element differed by 0.01 e in the median, and by about 0.3 e at most, in perchlorates, where our DFT code's match a calculation with all the electrons."}, "notes": ["Sites are numbered by element in the order of the structure's list, and are given only where an element's atoms differ by 0.05 e or more.", "A Bader charge is not an oxidation state: in a salt it's usually smaller, and in an alloy it also counts how the atoms share the space.", "Our own script averages the atoms' charges, and gives any maximum of the density on a bond between two like atoms of a non-metal or metalloid to those atoms.", "Electrons between the atoms, as in an electride, count as an atom's unless the density has a maximum there.", "The remaining notes are on the crystal's structure and ground state.", "r²SCAN puts the magnetic metals Cr, Fe and Co too low in energy beside many of their compounds, so one that has been made can seem unstable, most of all where that element is among its competing phases.", "r²SCAN can give a metal moments that are too large, or that the real one lacks, and can choose the wrong order."], "values": {"mean_charges_e": {"Co": 0.23, "Ni": -0.01, "Pd": -0.39}, "charges_of_unlike_sites_e": {"Ni1": 0.12, "Ni2": -0.08, "Ni3": -0.08, "Ni4": 0.03}, "mean_basin_volumes_Å3": {"Co": 10.4, "Ni": 10.7, "Pd": 14.6}}, "structure": {"cell": {"a": 3.562, "c": 10.398}, "sites": [["Co", "2g", 0, 0, 0.3362], ["Ni", "1c", 0.5, 0.5, 0], ["Ni", "2e", 0, 0.5, 0.5], ["Ni", "2h", 0.5, 0.5, 0.3377], ["Ni", "4i", 0, 0.5, 0.1777], ["Pd", "1a", 0, 0, 0]], "relaxed_in": "r²SCAN", "starting_structure": "a calculated one from the Alexandria database"}, "ground_state": {"method": "r²SCAN", "program": "our DFT code", "energy_above_hull_meV_per_atom": 29, "magnetic_order": "ferromagnetic"}, "run_times": {"this_property": ["Our DFT code, r²SCAN single point with Bader charges (12 atoms, 784 k-points, spin-polarised): 57 s on 16 vCPUs (AMD EPYC)."]}}